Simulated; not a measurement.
{"property": "binding of a point defect to a dislocation", "host": "GaN", "host_structure": "wurtzite", "dislocation": "threading edge (a-type) dislocation", "burgers_vector": "1/3⟨11-20⟩, 3.18 Å long", "line": "[0001]", "glide_plane": "{1-100}", "form": "5/7 ring (rings as seen along the line)", "defect": "Li in place of Ga", "series": ["Substitutes for Ga, and its vacancy, at the threading edge (a-type) dislocation (5/7 ring) in GaN, by defect", "Li in place of Ga at the dislocations of GaN, by dislocation"], "definition": "The defect's energy in the perfect crystal less that at its best place found at the core, each over the same cell without it, so that a positive value means attraction. The defect is defined by the atoms added and removed, and may take any shape. The main value has the Fermi level 51% of the way up each method's own gap, which is about as near to the middle as the clean cores stay neutral in HSE06, and on each side the charge that HSE06 makes stable there, among those found. The cores' own bands keep their filling.", "cell": "A periodic cell of 680 atoms, 10.4 Å long along the line, has two straight dislocations of opposite sign. Each lies 17 Å from the nearest other, and the cell was strained to cancel its mean stress, except along the line. One dislocation takes the defect.", "method": "Plane-wave PAW DFT in our DFT code, at 0 K, with no vibrations or spin–orbit coupling. Every run has a cutoff of 330 eV (the middle of its fade, and below the program's default for many elements) and Gaussian smearing of 0.01 eV. r²SCAN relaxed the structures, at its own lattice. The values in HSE06 and a dielectric-dependent r²SCAN hybrid (18.4% exact exchange, which is 1/ε∞ in r²SCAN) are single points on those. Each supercell's energy follows our DFT code's search for lower electronic states, magnetic ones included. The reference is a perfect supercell of 672 atoms with the same length along the line. Forces are under 0.02 eV/Å, at the k-point (¼, ¼, ¼). Charged cells have Kumagai and Oba's correction, with r²SCAN's static permittivity (a mean of 9.9), and the two cells are aligned by the potential at the atoms farthest from the cores. A charge counts only where our own test finds its carriers bound to the defect, and not spread through the cell or along a core. A carrier that only a hybrid's own relaxation would trap is missed.", "search": "At the core the learned potential PET-MAD made 62 relaxations, from unlike sites and from random leaps. At each charge of the main search another learned potential relaxed 40 starts. DFT relaxed 17 structures: the lowest of those and some sites picked for their strain or bonding, and at other charges its own lowest and some with a bond opened. The perfect crystal was searched likewise, with 10 in DFT.", "known_errors": "This kind of calculation missed its small check against measurements. In Si, r²SCAN binds neutral O 44% and neutral B 90% more strongly than measured, and neutral Au 53% more weakly, though measurements average over sites. A weaker check of sites, mostly against images of nitride alloys, passed with 9 of 10: in eight cases in GaN, AlN and diamond (four from one experiment) r²SCAN puts the solute on the observed side of the core, as its size alone would, and in GaN it picks the dislocation that gathers more Al, but not the one that gathers more Mg. Binding energies in other hosts, and the charge levels, are unchecked. In 15 repeats, a cell with 1.8 times the atoms changed r²SCAN's binding by 0.025 eV (3%) on average, and by up to 0.08 eV (20%) for a charged dopant in GaAs. In 5, a longer line changed it by 0.016 eV (1%) on average. In 29 random cases, two searches from different seeds, one twice as wide and neither with exchanges of atoms, gave main values within 0.05 eV in 25. For a vacancy and an interstitial in SiC they differed by 0.6 and 0.7 eV (19 and 66%). In 6 cases the energy at some charge differed by over 0.1 eV, so the other charges and the levels are less sure. On 67 bindings in 14 semiconductors, r²SCAN in VASP differed by 0.024 eV (2%) on average, and at most by 0.18 eV (43%), for Cu in InP. That leaves out five in which VASP ended in another spin state, and those in which it gave no value. In 58 tests of r²SCAN, PBEsol and RPBE on small cells, these settings gave forces within 0.5% of those at 600 eV with the default cores.", "charge": {"at_the_core": 0, "in_the_perfect_crystal": -2}, "binding_energy_eV": {"r²SCAN": 2.54, "HSE06": 2.99, "dielectric-dependent r²SCAN hybrid": 2.85}, "agreement": "All find attraction. They span 0.45 eV, or 16% of their mean size.", "by_charge": {"+2": {"r²SCAN at the core": "leaves holes in a band", "r²SCAN in the perfect crystal": "leaves holes in a band"}, "+1": {"r²SCAN at the core": "3 N at 1.86–1.97 Å, 1.0 μB, but not stable while the clean core is neutral, so the core itself may hold these carriers", "r²SCAN in the perfect crystal": "4 N at 1.99–2.22 Å, 3.0 μB"}, "0": {"r²SCAN at the core": "3 N at 1.86–1.94 Å, 0.0 μB", "r²SCAN in the perfect crystal": "4 N at 1.94–2.13 Å, 2.0 μB", "binding_eV": {"r²SCAN": 3.99, "HSE06": 4.66}}, "−1": {"r²SCAN at the core": "not calculated", "r²SCAN in the perfect crystal": "4 N at 1.97–2.36 Å, 1.0 μB"}, "−2": {"r²SCAN at the core": "4 N at 2.12–2.27 Å, 0.0 μB", "r²SCAN in the perfect crystal": "4 N at 2.04 Å, 0.0 μB", "binding_eV": {"r²SCAN": 0.97, "HSE06": 0.98}}}, "charge_levels": {"about": "Transitions between the charges that count, in eV above the perfect crystal's valence edge, so with no shallow, hydrogen-like ones. HSE06 has only the charges that r²SCAN makes stable in or near its gap, at the core or in the crystal. The core's are given only within the window in which the clean core stays neutral, as judged by the clean array's bands and by opening a bond to trap two carriers, with like trials of one.", "r²SCAN": {"crystal's_gap": 2.37, "in_the_perfect_crystal": {"0/−1": 0.25, "−1/−2": 0.73}, "window": [1.14, 1.99], "at_the_core": "none found", "binding_eV_with_the_Fermi_level_at_the_window's_ends": [2.68, 0.98]}, "HSE06": {"crystal's_gap": 3.21, "in_the_perfect_crystal": {"+1/0": 0.03, "0/−1": 0.41, "−1/−2": 1.19}, "window": [1.6, 2.8], "at_the_core": {"0/−2": 2.64}, "binding_eV_with_the_Fermi_level_at_the_window's_ends": [3.08, 0.98]}}, "by_place": {"about": "r²SCAN's binding at each unlike place that it relaxed, with the charge 0 there and in the perfect crystal. It leaves out 1 where the defect didn't hold that charge or the other dislocation changed, which may be lower.", "columns": ["x from the core's middle (Å)", "y", "the clean site's volume (% over the crystal's)", "nearest atoms", "binding (eV)"], "rows": [[-1.4, -0.2, 12.8, "3 N at 1.86–1.94 Å, with 0 μB, for 2 in the crystal", 3.99], [1.5, -0.2, 13.2, "3 N at 1.86–1.94 Å, with 0 μB, for 2 in the crystal", 3.99], [-2.1, 1.2, 4.9, "4 N at 2.00–2.17 Å, with 0 μB, for 2 in the crystal", 2.85], [0.1, 3.8, 14.3, "4 N at 2.09–2.28 Å, with 0 μB, for 2 in the crystal", 2.64], [0.1, -4.7, -6.9, "4 N at 1.94–1.96 Å, with 0 μB, for 2 in the crystal", 1.27]]}, "structures_in_r²SCAN": {"about": "Of the main states. Atoms are given in Å from the guest, with z along the line, and at the core y normal to {1-100}. The crystal's nearest neighbours are 1.95 Å apart. A Löwdin charge depends on its basis, and suits only a comparison of the two places.", "clean_core": {"period_ang": 5.18, "in_5.18_ang_of_line": {"rings_of_3_4_5_or_7_atoms": {"4": 1, "5": 2, "7": 2}, "atoms_without_their_four_usual_neighbours": {"Ga bonded to 1 Ga and 3 N": 2, "N bonded to 3 Ga and 1 N": 2}}, "shortest_and_longest_bonds_ang": {"Ga–N": [1.87, 2.1], "Ga–Ga": [2.23, 2.23], "N–N": [1.57, 1.57]}, "least_and_greatest_bond_angle_deg": [81, 135]}, "at_the_core": {"ang_from_the_core's_middle": 1.4, "side": "level with its middle", "clean_site's_Voronoi_volume_percent_over_the_crystal's": 12.8, "clean_site's_neighbours": {"Ga": 1, "N": 3}, "electron's_potential_energy_at_the_clean_site_over_the_far_atoms'_eV": 0.51, "nearest_atoms": "3 N at 1.86–1.94 Å", "ang_off_its_site": 0.47, "host_atoms_that_moved_over_0.3_bonds": 0, "Lowdin_charge_e": 0.79, "moment_added_to_the_cell_muB": 0.0, "atoms": ["Li 0.00 0.00 0.00", "N -0.87 1.42 -0.82", "N 0.05 -1.65 -0.86", "N 0.68 0.12 1.81", "Ga -2.50 0.56 -0.21", "Ga 2.67 0.04 -0.10", "N 2.22 0.14 1.76", "Ga -0.69 1.38 2.41", "Ga -1.48 -2.47 -0.20", "Ga 0.08 -1.63 2.41", "N -2.41 0.52 1.77", "Ga 1.42 -2.70 -0.18", "Ga -0.68 1.36 -2.70", "Ga -0.41 3.14 -0.16", "Ga 0.07 -1.64 -2.73", "N -2.86 -1.28 -0.82", "N -1.48 -2.49 1.74", "N 2.87 -1.63 -0.86", "N 0.67 0.11 -3.42"]}, "in_the_perfect_crystal": {"nearest_atoms": "4 N at 2.04 Å", "ang_off_its_site": 0.03, "host_atoms_that_moved_over_0.3_bonds": 0, "Lowdin_charge_e": 0.78, "moment_added_to_the_cell_muB": 0.0, "charge_correction_eV": 0.23, "atoms": ["Li 0.00 0.00 0.00", "N 1.67 -0.96 -0.66", "N 0.00 1.93 -0.66", "N -1.67 -0.96 -0.66", "N 0.00 0.00 2.04", "Ga -1.58 -0.91 -2.54", "Ga 0.00 1.82 -2.54", "Ga 1.58 -0.91 -2.54", "Ga -3.14 -0.02 0.00", "Ga 3.14 -0.02 0.00", "Ga 1.56 2.73 0.00", "Ga -1.59 -2.71 0.00", "Ga -1.56 2.73 0.00", "Ga 1.59 -2.71 0.00", "Ga 1.56 -0.90 2.58", "Ga -1.56 -0.90 2.58", "Ga 0.00 1.80 2.58", "N 0.00 0.00 -3.23"]}}, "run_times": ["r²SCAN relaxation of the host alone in the dipole's cell, with a search for lower electronic states, in our DFT code (680 atoms): 716 s on 32 vCPUs (AMD EPYC).", "a search of a defect's sites and shapes, with the learned potential PET-MAD, 2 runs (672 to 680 atoms): 172 to 278 s each on 16 vCPUs (AMD EPYC).", "r²SCAN relaxation of the defect in the dipole's cell, with a search for lower electronic states, in our DFT code, 17 runs (680 atoms): 40 to 997 s each on one H100.", "relaxations with a learned potential, and not DFT, 9 runs (672 to 680 atoms): 4 to 15 s each on one shared H100.", "HSE06 single point of the defect in the dipole's cell, with a search for lower electronic states, in our DFT code, 3 runs (680 atoms): 85 to 107 s each on one H100.", "HSE06 single point of the host alone in the dipole's cell, with a search for lower electronic states, in our DFT code (680 atoms): 82 s on one H200.", "r²SCAN relaxation of carriers that the clean core traps, in the dipole's cell, with a search for lower electronic states, in our DFT code, 8 runs (680 atoms): 849 to 7,930 s each on 32 vCPUs (AMD EPYC, Intel Xeon).", "HSE06 single point of carriers that the clean core traps, in the dipole's cell, with a search for lower electronic states, in our DFT code (680 atoms): 81 s on one H200.", "HSE06 single point of carriers that the clean core traps, in the dipole's cell, with a search for lower electronic states, in our DFT code, which lacked memory, which ended unfinished, 2 runs: 1,115 to 1,373 s each on 60 vCPUs (Intel Xeon).", "HSE06 single point of carriers that the clean core traps, in the dipole's cell, with a search for lower electronic states, in our DFT code (680 atoms): 106 s on one H100.", "HSE06 single point of carriers that the clean core traps, in the dipole's cell, with a search for lower electronic states, in our DFT code (680 atoms): 3,462 s on 32 vCPUs (Intel Xeon).", "dielectric-dependent r²SCAN hybrid single point of the defect in the dipole's cell, with a search for lower electronic states, in our DFT code (680 atoms): 111 s on one H100.", "dielectric-dependent r²SCAN hybrid single point of the host alone in the dipole's cell, with a search for lower electronic states, in our DFT code (680 atoms): 101 s on one H200.", "r²SCAN relaxation of the host alone in the perfect supercell, with a search for lower electronic states, in our DFT code (672 atoms): 531 s on 32 vCPUs (AMD EPYC).", "r²SCAN relaxation of the defect in the perfect supercell, with a search for lower electronic states, in our DFT code, 10 runs (672 atoms): 38 to 324 s each on one H100.", "HSE06 single point of the defect in the perfect supercell, with a search for lower electronic states, in our DFT code, 4 runs (672 atoms): 86 to 118 s each on one H100.", "HSE06 single point of the host alone in the perfect supercell, with a search for lower electronic states, in our DFT code (672 atoms): 81 s on one H100.", "dielectric-dependent r²SCAN hybrid single point of the defect in the perfect supercell, with a search for lower electronic states, in our DFT code (672 atoms): 108 s on one H100.", "dielectric-dependent r²SCAN hybrid single point of the host alone in the perfect supercell, with a search for lower electronic states, in our DFT code (672 atoms): 99 s on one H200."]}